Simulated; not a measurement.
{"formula": "La4N2S3", "space_group": "Pnnm", "property": "surface energy and band edges", "of": {"face": "(1 0 1)", "termination": "S (out of LaS), with La (out of LaS) at 1.53 Å and La at 1.71 Å beneath it as cut"}, "method": {"name": "r²SCAN on a slab, with HSE06 for the band edges that are marked so", "program": "dft", "known_error": "In our tests on ten faces, ionisation energies were on average 0.4 eV off in HSE06 and 0.8 in r²SCAN, and up to 1.1 and 1.7 too low (MgO), and seven faces' affinities 0.3 and 0.4 eV off on average, and up to 0.9 and 1.2; the surface energy is untested."}, "notes": ["The cut isn't flat, but goes round some atoms.", "The cut breaks 9.7 La–S (2.96 to 3.06 Å) and 3.2 La–N (2.44 Å) bonds per nm², besides 3.2 La–S (3.83 Å) contacts, for the two new faces together.", "The slab is bare and stoichiometric. A learned potential (PET-OMat) chose its cut and starting positions, from which r²SCAN relaxed it, with its middle held. A reconstruction may have been missed.", "The remaining notes are on the crystal's structure and ground state.", "The gap in r²SCAN is typically 20 to 30% too narrow, by our tests."], "structure": {"cell": {"a": 6.719, "b": 15.664, "c": 4.087}, "sites": [["La", "4g", 0.2197, 0.4349, 0], ["La", "4g", 0.2713, 0.1555, 0], ["N", "4g", 0.1271, 0.5831, 0], ["S", "2a", 0, 0, 0], ["S", "4g", 0.2892, 0.7985, 0]], "relaxed_in": "r²SCAN", "starting_structure": "a calculated one from the Materials Project", "slab": {"atoms": 90, "thickness_A": 17.5, "surface_cell": {"a": 7.86, "b": 15.66, "gamma": 90.0}}}, "values": {"surface_energy_J_per_m2": 0.77, "ionisation_energy_eV": 5.13, "electron_affinity_eV": 3.71, "ionisation_energy_hse06_eV": 5.53, "electron_affinity_hse06_eV": 3.58, "gap_at_face_eV": 1.42, "tensile_surface_stress_averaged_over_directions_N_per_m": 0.0, "outer_atoms_move_out_from_slab_middle_A": {"S": -0.25}}, "ground_state": {"method": "r²SCAN", "program": "dft", "energy_above_hull_meV_per_atom": 0, "magnetic_order": "none"}, "run_times": {"this_property": ["The learned potential PET-OMat, first guess at the structure, which DFT may not use (18 atoms): 8 s on 4 vCPUs (Intel Xeon).", "The learned potential PET-OMat, screening and relaxations of candidate slabs, 3 runs (at most 128 atoms): from 38 s (1 face) to 6.7 min (14 faces) on 16 vCPUs (AMD EPYC), summing to 8.8 min.", "r²SCAN relaxation in a fixed cell, 6 runs (cell with vacuum): from 14 s (18 atoms, 12 k-points, 4 steps) to 2.5 min (108 atoms, 4 k-points, 6 steps) on 16 vCPUs (AMD EPYC), summing to 7.4 min.", "r²SCAN single point, 6 runs (cell with vacuum): from 19 s (54 atoms, 2 k-points) to 1.7 min (108 atoms, 6 k-points) on 16 vCPUs (AMD EPYC), summing to 4.7 min.", "r²SCAN single point, 6 runs: from 19 s (18 atoms, 30 k-points) to 67 s (36 atoms, 15 k-points, cell with vacuum) on 4 vCPUs (AMD EPYC), summing to 3.5 min.", "r²SCAN single point with band energies, 3 runs (cell with vacuum): from 43 s (36 atoms, 15 k-points, bands at 26 k-points) to 3.2 min (108 atoms, 6 k-points, bands at 14 k-points) on 16 vCPUs (AMD EPYC), summing to 6.5 min.", "r²SCAN single point with band energies, 2 runs (18 atoms, bands at 1 k-point): 15 s (20 k-points) and 22 s (32 k-points) on 4 vCPUs (AMD EPYC).", "HSE06 single point with band energies (18 atoms, 32 k-points, bands at 3 k-points): 29 s on 32 vCPUs (AMD EPYC).", "HSE06 single point (54 atoms, 2 k-points, cell with vacuum): 24 min on 32 vCPUs (AMD EPYC).", "HSE06 single point, 2 runs (cell with vacuum): 2.2 min (18 atoms, 6 k-points) and 36 min (72 atoms, 2 k-points) on 16 vCPUs (AMD EPYC).", "Together these used 31 vCPU-hours.", "These runs were for 3 cuts of its faces together."]}}